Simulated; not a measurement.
{"formula": "Tl2TiCl5F", "space_group": "I4mm", "property": "refractive index and optical absorption", "method": {"name": "r²SCAN+rVV10 by independent particles, moved to HSE06's gap, without excitons, local fields, phonons or spin–orbit coupling", "program": "dft", "known_error": "In our tests on 54 crystals with direct gaps over 1.2 eV, it missed the refractive index measured below the gap by 3% on average, while Abbe numbers were about a quarter too high, and absorption near the edge was often only half the measured."}, "notes": ["If p, d or f levels of Tl form a band edge, spin–orbit coupling mixes them, which can brighten a weak or forbidden transition, though not one that parity forbids, and can shrink the spread between polarisations.", "The onsets share the error of HSE06's gap. We have no test on such crystals, and in our tests on other compounds of early transition metals HSE06 was usually wider than the measured gap, mostly an edge of absorption, by 0.4 to 1.0 eV.", "In our tests on five halides of Tl or Pb, HSE06's gap with the coupling was 0.4 to 1.0 eV narrower than the measured one.", "Coordinates of k are in the reciprocal axes of the conventional cell.", "The remaining notes are on the crystal's structure and ground state.", "The gap of a halide in r²SCAN+rVV10 is typically 25 to 35% too narrow, by our tests."], "structure": {"cell": {"a": 6.895, "c": 9.313}, "sites": [["Tl", "4b", 0, 0.5, 0], ["Ti", "2a", 0, 0, 0.2442], ["Cl", "2a", 0, 0, 0.4963], ["Cl", "8c", 0.2416, 0.2416, 0.2488], ["F", "2a", 0, 0, 0.0496]], "relaxed_in": "r²SCAN+rVV10", "starting_structure": "a calculated one from the Alexandria database"}, "values": {"refractive_index_at_long_wavelengths": 2.08, "electronic_permittivity": 4.32, "refractive_index_at_589_nm": 2.18, "refractive_index_at_589_nm_by_polarisation": {"across c": 2.2, "along c": 2.15}, "birefringence_at_long_wavelengths": 0.031, "birefringence_at_589_nm": 0.046, "abbe_number": 13, "onset_of_direct_absorption_at_1_per_μm_eV": 3.33, "onset_above_band_gap_eV": 0.56, "onset_of_direct_absorption_at_10_per_μm_eV": 3.5, "direct_absorption_at_589_nm_per_μm": 0, "efficiency_of_an_ideal_solar_cell_0.5_μm_thick_by_direct_absorption_percent": 1.9}, "ground_state": {"method": "r²SCAN+rVV10", "program": "dft", "energy_above_hull_meV_per_atom": 14, "magnetic_order": "none"}, "notes_on_the_results": {"notes": ["Every transition is moved up by 0.80 eV, which makes the least direct gap 3.03 eV, as in HSE06. The band gap in HSE06 is 2.77 eV, and without phonons nothing is absorbed between the two.", "The transition across r²SCAN+rVV10's least direct gap, at the zone-boundary point k = (0, 0, 1), is forbidden or nearly so: its Kane energy 2|p|²/m is under 0.01 eV. The first transition at that point whose mean Kane energy is 1 eV or more lies 0.86 eV higher.", "Some polarisation reaches 1 per μm at 3.31 eV, and at 3.40 eV all of them do, a spread of 0.09 eV. By axis, it is first reached at 3.31 eV across c and 3.40 eV along c.", "Up to 10 eV, the mean ε₂, smoothed by 0.1 eV, has peaks of 4.7 at 3.9 eV and 7.0 at 6.7 eV.", "Sunlight (AM1.5G) offers 3.3 mA/cm² above the band gap of 2.77 eV, of which a film 500 nm thick on a mirror, with no reflection at its front, absorbs 0.9 by direct transitions. With only the radiative loss of a perfect absorber with that gap, a film's efficiency would be 1.9%."]}, "run_times": {"this_property": ["HSE06 single point with band energies (9 atoms, 75 k-points, bands at 4 k-points): 15 s on 16 vCPUs (AMD EPYC).", "r²SCAN+rVV10 single point with independent-particle optics (9 atoms, 75 k-points, 86 bands, k·p interpolation between the k-points): 45 s on 4 vCPUs (Intel Xeon).", "r²SCAN+rVV10 single point with independent-particle optics (9 atoms, 75 k-points, 1 k-point for the optics, 22 empty bands): 37 s on 4 vCPUs (Intel Xeon).", "Together these used 9.5 vCPU-minutes."]}}